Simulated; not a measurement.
{"fragment": "CH3CH2CH2CH", "formula": "C4H8", "face": "θ-CuAl₂(101)", "about": "Part of a network of reactions for the thermal atomic layer deposition of CuAl2 on itself. The slab was cut from the crystal at rev-vdW-DF2's lattice (a = 6.044, c = 4.870 Å), and is 6.3 Å thick, with its lowest 42% of atoms held and Al and Cu outermost. In rev-vdW-DF2 its surface energy is 20% above that of the lowest face that was tried, (001), at chemical potentials midway between those of the film's equilibria with its two neighbouring solids. In rev-vdW-DF2's tests of this slab with Cl, CO and an adatom, a finer k-mesh than the energies' moved an energy of adsorption by up to 0.03 eV (2.5%), a wider cell (where the site was the same) by 0.01 eV (1.1%), and more held layers by 0.11 eV (10.4%), where the percentages are of those energies' mean size. By rev-vdW-DF2's static energies this ending would take up more Al even at the film's Al-poor limit, so a lone fragment here binds to a face that would probably be partly covered. The film is taken to be this form of the crystal, though it may grow in another, or be amorphous.", "method": "Plane-wave PAW DFT. rev-vdW-DF2 made the structures and vibrations, from starts that learned potentials proposed, and r²SCAN+rVV10, optB88-vdW and RPBE are single points on those structures. optB88-vdW is close kin to rev-vdW-DF2, so their agreement shows little, and RPBE has no dispersion, so it binds large fragments too weakly. A star marks what is adsorbed. Each fragment is alone in its cell on a clean face, where a film that grows is crowded and rough. Energies are electronic, with no zero-point energy unless they say so. The slab is Al48Cu24, with its lowest 30 atoms held, in a cell of 1.41 nm² by 25 Å, with a dipole correction. Its k-mesh is 2×2 shifted for structures and 3×3 shifted for energies, which are extrapolated from a Gaussian smearing of 0.2 eV. Each energy had a search for lower electronic states. rev-vdW-DF2's also tested for a magnet, and the other methods have spin only where it found one. Free molecules and solids were relaxed in rev-vdW-DF2 too, in cells and meshes of their own, and each method has one cutoff for them and the slab. Atoms count as bonded within 1.22 times the sum of their covalent radii plus 0.1 Å, and hollows of different stacking aren't told apart. Wavenumbers are with the slab held still, so by the reduced mass the stretch of a bond to one of its atoms is too low, by up to about half where that atom is much the lighter.", "search": "The learned potential PET-MAD relaxed 112 starts, which were made by docking it at random sites. It then tried 64 changes to the lowest. Another learned potential relaxed 144 more starts. DFT relaxed 5 of the proposed structures.", "known_errors": ["Against 9 binding energies of H, O and small molecules on Ru, Rh and Ir, derived from measurements, the mean absolute error was 0.33 eV (29% of the mean size) in rev-vdW-DF2, 0.49 (43%) in r²SCAN+rVV10, 0.33 (29%) in optB88-vdW and 0.29 (25%) in RPBE. In rev-vdW-DF2, all of them were too strong. RPBE's error is mostly that of NH₃ and two alkanes, which it binds too weakly or not at all. In rev-vdW-DF2, 7 differences between them of over 0.2 eV (0.61 on average) were 25% off, and 100% had the right sign. So rev-vdW-DF2 missed our pass mark (0.2 eV and 25%, with differences under 50% off and 85% right in sign). Trends between faces are barely tested. No measured case had a halogen, a precursor or a large ligand, or was on Mo or a compound.", "A random 75 early fragments were searched again, about three times as hard and from another seed. In rev-vdW-DF2 that found a state over 0.1 eV lower (3% of a mean formation energy) in 6 of them, by at most 0.8 eV. The larger ones among them had had about 50 to 65 starts on PET-MAD, where later ones have 112."], "first_starts_that_became_something_else_on_PET-MAD": {"cyclo[CH(CH3)CH2CH2]*": 2, "CH3CH2CHCH2*": 1}, "formation_energy_eV": {"reaction": "4 CH4(g) → CH3CH2CH2CH* + 4 H2(g)", "rev-vdW-DF2": 2.86, "r²SCAN+rVV10": 3.11, "optB88-vdW": 2.8, "RPBE": 3.99, "range": "1.19 eV, 37% of their mean size (0.31 eV without RPBE)", "signs": "agree"}, "in_rev-vdW-DF2": {"bonded": "C to 2 Al and 1 Cu", "bonds_to_the_slab_Å": {"C1–Al(s)": [2.05, 2.21], "C1–Cu(s)": [2.08]}, "own_bonds_Å": {"C1–C3": 1.53, "C3–C6": 1.54, "C6–C9": 1.53}, "bader_charge_e": -1.18, "bader_charges_e": {"C1": -1.19, "C3": 0.06, "C6": 0.06, "C9": 0.02}, "work_function_eV": {"clean": 4.6, "with_it": 4.37}, "d_band_centre_of_the_bonded_atoms_when_clean_eV": -3.3, "largest_move_of_a_slab_atom_Å": 0.28, "wavenumbers_cm-1": "36 51 88 124 162 226 307 375 391 528 702 746 827 854 961 1018 1058 1067 1153 1223 1259 1294 1323 1362 1420 1426 1443 1450 2744 2877 2902 2922 2948 2956 2984 3006", "poses_and_their_eV_above_it_on_the_structures_mesh": [["C to 2 Al and 1 Cu", 0.0], ["C to 2 Al and 1 Cu", 0.02]], "structure_Å": "C1 0.00 0.00 1.01; H2 0.32 1.07 0.88; C3 0.07 -0.37 2.49; H4 -0.24 -1.42 2.63; H5 1.12 -0.31 2.84; C6 -0.80 0.52 3.40; H7 -0.75 0.13 4.43; H8 -1.86 0.44 3.08; C9 -0.38 1.99 3.39; H10 0.68 2.11 3.67; H11 -0.52 2.46 2.40; H12 -0.98 2.58 4.11; Al(s) 1.66 0.01 -0.45; Cu(s) -0.22 -1.62 -0.27; Al(s) -1.68 0.51 -0.03"}, "run_times": ["a search for a fragment's poses with the learned potential PET-MAD (84 atoms): 612 s on 16 vCPUs (Intel Xeon).", "relaxations with a learned potential, and not DFT (84 atoms): 23 s on one shared H100.", "rev-vdW-DF2 relaxation of a slab, 6 runs (72 to 84 atoms): 53 to 422 s each on 16 vCPUs (Intel Xeon).", "rev-vdW-DF2 single point on a slab, with a search for lower electronic states, 3 runs (72 to 84 atoms): 18 to 295 s each on 16 vCPUs (AMD EPYC, Intel Xeon).", "r²SCAN+rVV10 single point on a slab, with a search for lower electronic states, 2 runs (72 to 84 atoms): 322 to 356 s each on 16 vCPUs (Intel Xeon).", "optB88-vdW single point on a slab, with a search for lower electronic states, 2 runs (72 to 84 atoms): 32 to 59 s each on 16 vCPUs (Intel Xeon).", "RPBE single point on a slab, with a search for lower electronic states, 2 runs (72 to 84 atoms): 27 to 33 s each on 16 vCPUs (AMD EPYC).", "rev-vdW-DF2 force constants of an adsorbate by finite differences in the DFT code, 2 runs (84 atoms): 536 to 1,030 s each on 16 vCPUs (Intel Xeon)."]}